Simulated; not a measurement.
{"fragment": "CNH", "formula": "CHN", "face": "Al₃Ta(110)", "about": "Part of a network of reactions for the thermal atomic layer deposition of Al3Ta on itself. The slab was cut from the crystal at rev-vdW-DF2's lattice (a = 3.846, c = 8.550 Å), and is 8.1 Å thick, with its lowest 57% of atoms held and Al outermost. In rev-vdW-DF2 it had the lowest surface energy of 23 endings of 9 low-index faces that aren't polar, each in its smallest cell, at chemical potentials midway between those of the film's equilibria with its two neighbouring solids. In rev-vdW-DF2's tests of this slab with Cl, CO and an adatom, a finer k-mesh than the energies' moved an energy of adsorption by up to 0.01 eV (0.7%), a wider cell (where the site was the same) by 0.01 eV (0.6%), and more held layers by 0.04 eV (2.3%), where the percentages are of those energies' mean size.", "method": "Plane-wave PAW DFT. rev-vdW-DF2 made the structures and vibrations, from starts that learned potentials proposed, and r²SCAN+rVV10, optB88-vdW and RPBE are single points on those structures. optB88-vdW is close kin to rev-vdW-DF2, so their agreement shows little, and RPBE has no dispersion, so it binds large fragments too weakly. A star marks what is adsorbed. Each fragment is alone in its cell on a clean face, where a film that grows is crowded and rough. Energies are electronic, with no zero-point energy unless they say so. The slab is Al66Ta18, with its lowest 48 atoms held, in a cell of 1.40 nm² by 25 Å, with a dipole correction. Its k-mesh is 2×2 shifted for structures and 3×3 for energies, which are extrapolated from a Gaussian smearing of 0.2 eV. Each energy had a search for lower electronic states. rev-vdW-DF2's also tested for a magnet, and the other methods have spin only where it found one. Free molecules and solids were relaxed in rev-vdW-DF2 too, in cells and meshes of their own, and each method has one cutoff for them and the slab. Atoms count as bonded within 1.22 times the sum of their covalent radii plus 0.1 Å, and hollows of different stacking aren't told apart. Wavenumbers are with the slab held still, so by the reduced mass the stretch of a bond to one of its atoms is too low, by up to about half where that atom is much the lighter.", "search": "The learned potential PET-MAD relaxed 40 starts, which were made by docking it at random sites. It then tried 16 changes to the lowest. Another learned potential relaxed 96 more starts. DFT relaxed 5 of the proposed structures.", "known_errors": ["Against 9 binding energies of H, O and small molecules on Ru, Rh and Ir, derived from measurements, the mean absolute error was 0.33 eV (29% of the mean size) in rev-vdW-DF2, 0.49 (43%) in r²SCAN+rVV10, 0.33 (29%) in optB88-vdW and 0.29 (25%) in RPBE. In rev-vdW-DF2, all of them were too strong. RPBE's error is mostly that of NH₃ and two alkanes, which it binds too weakly or not at all. In rev-vdW-DF2, 7 differences between them of over 0.2 eV (0.61 on average) were 25% off, and 100% had the right sign. So rev-vdW-DF2 missed our pass mark (0.2 eV and 25%, with differences under 50% off and 85% right in sign). Trends between faces are barely tested. No measured case had a halogen, a precursor or a large ligand, or was on Mo or a compound.", "A random 75 early fragments were searched again, about three times as hard and from another seed. In rev-vdW-DF2 that found a state over 0.1 eV lower (3% of a mean formation energy) in 6 of them, by at most 0.8 eV. The larger ones among them had had about 50 to 65 starts on PET-MAD, where later ones have 112."], "formation_energy_eV": {"reaction": "CH4(g) + NH3(g) → CNH* + 3 H2(g)", "rev-vdW-DF2": 2.3, "r²SCAN+rVV10": 2.7, "optB88-vdW": 2.24, "RPBE": 2.98, "range": "0.74 eV, 29% of their mean size (0.46 eV without RPBE)", "signs": "agree"}, "in_rev-vdW-DF2": {"bonded": "C to 3 Al and 1 Ta; N to 1 Al", "bonds_to_the_slab_Å": {"C1–Ta(s)": [2.1], "C1–Al(s)": [2.1, 2.3, 2.36], "N2–Al(s)": [1.92]}, "own_bonds_Å": {"C1–N2": 1.35, "N2–H3": 1.02}, "bader_charge_e": -2.0, "bader_charges_e": {"C1": -0.97, "N2": -1.4, "H3": 0.37}, "work_function_eV": {"clean": 4.01, "with_it": 3.92}, "d_band_centre_of_the_bonded_atoms_when_clean_eV": 0.47, "largest_move_of_a_slab_atom_Å": 0.29, "poses_and_their_eV_above_it_on_the_structures_mesh": [["C to 3 Al and 1 Ta; N to 1 Al", 0.0], ["C to 3 Al and 1 Ta; N to 2 Al", 0.07], ["C to 2 Al and 1 Ta; N to 2 Al", 0.2], ["C to 2 Al and 1 Ta; N to 1 Al and 1 Ta", 0.31], ["C to 2 Al and 1 Ta; N to 1 Al and 1 Ta", 0.36]], "structure_Å": "C1 0.00 0.00 0.47; N2 0.34 -0.87 1.45; H3 0.94 -0.57 2.23; Ta(s) -1.20 -0.13 -1.25; Al(s) 1.56 -0.12 -1.22; Al(s) 0.09 -2.35 0.26; Al(s) 0.13 2.07 0.15"}, "run_times": ["a search for a fragment's poses with the learned potential PET-MAD (87 atoms): 195 s on 16 vCPUs (AMD EPYC).", "relaxations with a learned potential, and not DFT (87 atoms): 16 s on one shared H100.", "rev-vdW-DF2 relaxation of a slab, 6 runs (84 to 87 atoms): 35 to 103 s each on 16 vCPUs (AMD EPYC, Intel Xeon).", "rev-vdW-DF2 single point on a slab, with a search for lower electronic states, 4 runs (84 to 87 atoms): 18 to 240 s each on 16 vCPUs (AMD EPYC).", "r²SCAN+rVV10 single point on a slab, with a search for lower electronic states, 2 runs (84 to 87 atoms): 126 to 414 s each on 16 vCPUs (AMD EPYC, Intel Xeon).", "optB88-vdW single point on a slab, with a search for lower electronic states, 2 runs (84 to 87 atoms): 29 to 72 s each on 16 vCPUs (AMD EPYC, Intel Xeon).", "RPBE single point on a slab, with a search for lower electronic states, 2 runs (84 to 87 atoms): 28 to 127 s each on 16 vCPUs (AMD EPYC, Intel Xeon).", "rev-vdW-DF2 force constants of an adsorbate by finite differences in the DFT code (87 atoms): 256 s on 16 vCPUs (AMD EPYC)."]}